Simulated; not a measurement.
{"formula": "C15H9BrN2O", "space_group": "P-1", "property": "band gap", "method": {"name": "HSE06, without phonons or spin–orbit coupling, but for the values that name the coupling", "program": "dft", "known_error": ""}, "notes": ["HSE06's band edges were sought on its k-mesh, at points where the ground state's bands lie at or near their edges, and where its own levels pointed to a narrower gap. So a place that symmetry doesn't fix is usually taken from those bands, and is only rough.", "Coordinates of k are in the reciprocal axes of the conventional cell."], "structure": {"cell": {"a": 6.022, "b": 8.205, "c": 12.515, "alpha": 87.7, "beta": 79.16, "gamma": 86.48}, "sites": [["C", "2i", 0.0169, 0.0672, 0.3002], ["C", "2i", 0.0287, 0.9323, 0.1297], ["C", "2i", 0.0541, 0.2263, 0.4621], ["C", "2i", 0.0853, 0.4712, 0.1853], ["C", "2i", 0.1037, 0.3917, 0.6216], ["C", "2i", 0.1323, 0.0192, 0.1973], ["C", "2i", 0.1376, 0.1575, 0.3659], ["C", "2i", 0.1432, 0.5496, 0.7722], ["C", "2i", 0.1945, 0.1065, 0.8343], ["C", "2i", 0.2055, 0.5603, 0.2446], ["C", "2i", 0.207, 0.3083, 0.5178], ["C", "2i", 0.208, 0.9763, 0.6652], ["C", "2i", 0.241, 0.4805, 0.6734], ["C", "2i", 0.2723, 0.6389, 0.8321], ["C", "2i", 0.3133, 0.0641, 0.7316], ["H", "2i", 0.1226, 0.7748, 0.4993], ["H", "2i", 0.1198, 0.8959, 0.0504], ["H", "2i", 0.1666, 0.4188, 0.1088], ["H", "2i", 0.3053, 0.0532, 0.1694], ["H", "2i", 0.3015, 0.9409, 0.586], ["H", "2i", 0.3162, 0.1714, 0.3328], ["H", "2i", 0.3823, 0.58, 0.2134], ["H", "2i", 0.4161, 0.4942, 0.6357], ["H", "2i", 0.4853, 0.1005, 0.7042], ["O", "2i", 0.4126, 0.3089, 0.4854], ["N", "2i", 0.1155, 0.6279, 0.339], ["N", "2i", 0.3756, 0.7079, 0.8831], ["Br", "2i", 0.3451, 0.2111, 0.9303]], "relaxed_in": "r²SCAN+rVV10", "starting_structure": "a measured one from the Crystallography Open Database"}, "values": {"band_gap_eV": 2.94, "gap_type": "indirect", "valence_top_at": "zone-boundary point k = (0, 0, 0.5)", "conduction_bottom_at": "Γ", "least_direct_gap_eV": 2.98, "least_direct_gap_at": "near k = (0.15, −0.1, 0.31)", "band_gap_with_spin_orbit_eV": 2.94}, "ground_state": {"method": "r²SCAN+rVV10", "program": "dft", "energy_above_hull_meV_per_atom": 331, "band_gap_eV": 2.25, "magnetic_order": "none"}, "notes_on_the_results": {"notes": ["At their nearest, the two edges' k-points lie 0.26 Å⁻¹ apart.", "Spin–orbit coupling doesn't change the gap in r²SCAN on this structure, and so is taken not to change HSE06's."]}, "run_times": {"this_property": ["HSE06 single point with band energies (56 atoms, 16 k-points, bands at 7 k-points): 32 s on 32 vCPUs (AMD EPYC).", "r²SCAN single point, 2 runs (56 atoms): 9 s (16 k-points) and 18 s (72 k-points) on 16 vCPUs (AMD EPYC).", "r²SCAN single point with band energies, 3 runs (56 atoms, 16 k-points): from 11 s (bands at 30 k-points) to 19 s (bands at 83 k-points) on 16 vCPUs (AMD EPYC), summing to 48 s.", "r²SCAN+SOC single point with band energies (56 atoms, 16 k-points, with a search for the band edges over many further k-points): 26 s on 16 vCPUs (AMD EPYC).", "Together these used 44 vCPU-minutes.", "Of these, the runs added for a study of the band edges with spin–orbit coupling (methods run: r²SCAN, r²SCAN+SOC) used 27 vCPU-minutes.", "A calculation may also rest on runs that weren't added for it."]}}